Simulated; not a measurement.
{"material": "amorphous Ge₂₂Sb₂₀S₃₉Se₁₉", "family": "infrared chalcogenide glasses", "design": {"base": "S", "second": "Sb", "second_percent": 20, "third": "Ge", "third_percent": 22, "fourth": "Se", "fourth_percent": 19}, "nominal_atomic_percent": {"Ge": 22.0, "S": 39.0, "Sb": 20.0, "Se": 19.0}, "method": "One cell of this glass, which learned potentials quenched from the melt and DFT then relaxed. One cell's values scatter about the glass's. The melts were cooled under a load, which was chosen to bring six trial glasses near their measured densities. So fast a quench leaves more disorder than a real glass has, and the composition may really crystallise or unmix. VASP then calculated the cells in r²SCAN+rVV10 at one k-point, without spin. A cell counts as relaxed if no force is over 0.15 eV/Å. A learned potential proposes how the ions follow a strain or a field, and directions in which it slides are pinned. That can leave one cell's modulus a fifth too high. The moduli are Voigt's averages, an upper bound. Neighbours are counted within 0.4 Å of the sum of their covalent radii but not across four-membered rings, and their means are over the atoms. The mean bond length averages each kind of bond's median. The formation energy is from the elements' crystals and molecules, whose runs had their own cutoff and k-meshes, with no correction. The electrons' responses are plain r²SCAN's. The spectrum is of independent electrons on a finer mesh, with the empty bands raised by HSE06's shift. Tauc's line is fitted where α is 100,000 to 400,000 per cm. The index is at 1550 nm, from that spectrum alone. The index leaves out the defects' absorption, below the Tauc gap or under 0.25 eV in r²SCAN. A nearly gapless cell's index can be a fifth from the others'.", "check_against_measurements": {"summary": "Against measurements on chalcogenide films and glasses, this method's mean error, and its root-mean-square error in a change, were: density 3% low and 4% (32 cases, and 1 with no value); Young's modulus 14% low and 20% (32 cases); index 7% high and 11% (18 cases); dielectric constant κ 4% high and 24% (8 cases, and 2 with no value); Tauc gap 22% low and 29% (27 cases). Over amorphous materials of all sorts, they were 1% high and 2% for 50 bond lengths, and 1% high and 13% for 53 coordination numbers. Between like materials the Tauc gap did no better than predicting no change. There were too few cases to judge dielectric constant κ. No formation energy or thermal conductivity was compared.", "properties": {"density": {"bar": "met", "least_change_taken_as_resolved": "10%"}, "Young's modulus": {"bar": "missed, with an error in a change of 20%, against a bar of 13% and 44% for predicting no change", "least_change_taken_as_resolved": "22%"}, "refractive index": {"bar": "missed, with an error in a change of 11%, against a bar of 3.5% and 22% for predicting no change", "least_change_taken_as_resolved": "13%"}, "mean bond length": {"bar": "missed, with an error in a change of 2.7% among films, against a bar of 2% and 22% for predicting no change", "least_change_taken_as_resolved": "4%"}, "mean coordination number": {"bar": "missed, with an error in a change of 13% (15% among films), against a bar of 10% and 69% for predicting no change", "least_change_taken_as_resolved": "17%"}}, "failed": {"Tauc gap, between like materials": "an error in a change of 29%, against a bar of 9% and 24% for predicting no change"}}, "atoms_in_the_cell": {"Ge": 22, "S": 39, "Sb": 20, "Se": 19}, "density_g_per_cm3": 4.157, "youngs_modulus_gpa": 23.02, "mean_coordination": 2.62, "mean_bond_length_angstrom": 2.425, "formation_energy_ev_per_atom": -0.204, "static_dielectric_constant": 15.823, "refractive_index": 2.846, "tauc_gap_ev": 1.629, "bulk_modulus_gpa": 17.832, "shear_modulus_gpa": 8.958, "electronic_dielectric_constant": 7.853, "hse06_gap_between_levels_at_gamma_ev": 1.479, "failures": [], "structure_from_the_learned_potential": {"cubic_cell_side_angstrom": 14.018, "positions_angstrom": {"Ge": [[4.029, 3.996, 12.244], [6.488, 0.398, 11.003], [4.975, 5.1, 4.858], [11.66, 3.243, 1.469], [8.742, 6.657, 4.98], [2.46, 9.384, 11.13], [11.373, 13.61, 6.15], [10.595, 7.82, 11.134], [8.572, 13.721, 13.431], [7.333, 6.789, 2.821], [5.206, 11.777, 12.359], [11.816, 2.406, 10.477], [8.055, 8.848, 8.565], [0.294, 9.573, 13.084], [8.426, 3.122, 10.403], [2.091, 7.638, 4.601], [1.05, 3.543, 10.254], [6.058, 11.231, 1.78], [9.347, 1.298, 3.522], [12.858, 0.392, 3.196], [8.356, 8.539, 1.433], [11.282, 10.542, 7.401]], "S": [[1.709, 0.398, 13.716], [0.17, 12.667, 2.939], [10.22, 8.345, 4.682], [5.724, 12.809, 6.05], [4.677, 2.562, 13.781], [12.776, 1.139, 5.313], [10.026, 1.889, 9.27], [2.457, 11.461, 10.292], [13.944, 10.006, 7.998], [4.444, 13.816, 11.356], [12.99, 8.25, 0.232], [12.439, 5.221, 0.846], [5.852, 10.93, 9.023], [2.53, 9.584, 13.393], [7.652, 1.693, 12.404], [6.646, 9.591, 0.387], [3.312, 5.359, 6.352], [3.179, 0.84, 2.768], [3.156, 2.752, 10.494], [11.868, 11.604, 5.282], [4.529, 3.695, 3.207], [6.553, 3.851, 5.906], [0.318, 8.711, 11.015], [8.336, 7.61, 11.75], [4.326, 10.823, 3.163], [10.828, 10.16, 10.755], [10.298, 7.712, 8.719], [1.43, 9.203, 2.952], [11.35, 4.604, 10.809], [10.565, 13.441, 11.963], [10.533, 2.406, 13.78], [5.434, 12.905, 0.472], [0.339, 3.463, 12.392], [5.76, 5.093, 11.373], [7.393, 7.098, 6.943], [10.11, 5.171, 6.07], [13.556, 2.19, 2.072], [7.328, 1.4, 2.621], [4.019, 8.094, 10.296]], "Sb": [[4.873, 7.134, 12.462], [7.436, 12.459, 7.886], [11.012, 11.159, 12.959], [2.306, 12.913, 1.525], [9.034, 5.623, 8.202], [12.896, 6.227, 3.665], [14.005, 12.035, 9.369], [5.609, 10.441, 5.233], [0.693, 11.094, 5.871], [3.89, 12.191, 8.176], [13.632, 4.927, 7.122], [13.088, 8.933, 2.631], [12.337, 1.069, 12.755], [9.106, 6.514, 13.837], [2.495, 2.392, 0.923], [9.834, 10.138, 2.951], [5.595, 1.825, 4.439], [12.984, 5.599, 12.348], [4.702, 3.502, 8.156], [1.711, 3.712, 5.345]], "Se": [[11.288, 12.912, 8.42], [10.723, 13.722, 2.379], [1.057, 5.663, 9.218], [7.603, 12.324, 11.526], [7.082, 5.255, 1.015], [3.339, 1.775, 7.002], [8.644, 10.475, 6.745], [1.375, 5.598, 3.243], [2.716, 5.776, 13.079], [10.28, 3.506, 3.353], [3.241, 10.1, 6.673], [7.765, 11.713, 3.393], [0.977, 13.266, 7.288], [5.211, 7.238, 3.882], [13.799, 7.366, 5.967], [13.557, 11.797, 13.116], [6.733, 1.709, 8.956], [9.196, 0.56, 5.802], [13.731, 2.05, 8.997]]}}, "structure_relaxed_by_dft": {"cubic_cell_side_angstrom": 13.942, "positions_angstrom": {"Ge": [[4.112, 3.842, 12.167], [7.139, 13.621, 10.586], [4.771, 5.229, 4.78], [11.591, 3.317, 1.443], [8.437, 7.477, 5.037], [2.547, 9.228, 11.135], [11.181, 13.516, 5.953], [10.604, 7.74, 11.109], [8.551, 13.783, 13.52], [7.234, 6.4, 2.89], [5.243, 11.512, 12.476], [11.716, 2.355, 10.391], [8.147, 8.796, 8.916], [0.309, 9.475, 13.021], [8.278, 2.964, 10.135], [2.133, 7.557, 4.366], [1.094, 3.44, 10.246], [5.784, 11.233, 1.971], [9.289, 1.467, 3.487], [12.779, 0.456, 3.145], [7.844, 8.39, 1.537], [11.15, 10.299, 6.775]], "S": [[1.741, 0.397, 13.564], [0.103, 12.627, 2.864], [10.273, 8.529, 3.969], [5.786, 12.794, 6.216], [4.769, 2.383, 13.687], [12.687, 1.12, 5.294], [10.027, 1.741, 9.119], [2.427, 11.392, 10.497], [0.061, 9.823, 7.988], [4.863, 13.508, 11.095], [12.735, 8.324, 0.208], [12.313, 5.309, 0.776], [6.064, 10.785, 9.132], [2.528, 9.374, 13.407], [7.609, 1.449, 12.03], [5.95, 9.366, 0.739], [3.109, 5.46, 6.27], [3.111, 0.811, 2.781], [3.163, 2.601, 10.463], [11.362, 11.641, 4.817], [4.394, 3.677, 3.217], [6.407, 4.083, 5.868], [0.386, 8.573, 10.972], [8.306, 7.726, 11.682], [4.122, 11.134, 3.498], [11.018, 10.041, 10.644], [10.367, 7.583, 8.764], [1.566, 9.126, 2.64], [11.3, 4.553, 10.704], [10.484, 13.317, 12.003], [10.466, 2.498, 13.65], [5.182, 12.838, 0.552], [0.347, 3.448, 12.375], [5.814, 4.926, 11.22], [6.989, 6.961, 7.949], [9.891, 5.879, 5.845], [13.498, 2.26, 2.021], [7.281, 1.746, 2.589], [4.092, 8.015, 10.213]], "Sb": [[5.048, 6.977, 12.4], [7.606, 12.326, 7.862], [11.03, 11.017, 12.865], [2.262, 12.817, 1.467], [8.996, 5.589, 8.086], [12.821, 6.318, 3.617], [13.869, 11.916, 9.217], [5.495, 10.456, 5.433], [1.132, 10.878, 6.003], [4.11, 12.323, 8.846], [13.468, 4.887, 7.138], [13.126, 9.072, 2.621], [12.241, 1.084, 12.71], [8.906, 6.606, 13.789], [2.566, 2.348, 0.907], [9.57, 10.22, 2.321], [5.623, 1.941, 4.487], [12.937, 5.589, 12.232], [4.838, 3.593, 8.092], [1.671, 3.636, 5.392]], "Se": [[11.193, 12.57, 8.142], [10.625, 13.84, 2.268], [1.044, 5.563, 9.195], [7.758, 11.706, 12.257], [6.771, 5.323, 0.66], [3.323, 1.914, 6.883], [8.569, 10.086, 6.702], [1.3, 5.529, 3.097], [2.854, 5.656, 13.024], [10.279, 3.655, 3.366], [3.391, 9.953, 6.987], [7.683, 11.704, 3.349], [1.135, 13.146, 7.27], [5.017, 7.25, 3.668], [13.679, 7.28, 5.965], [13.573, 11.732, 13.011], [6.674, 1.776, 8.537], [9.087, 0.761, 5.757], [13.683, 1.957, 8.99]]}}, "run_times": ["melt and quench on a learned NEP in LAMMPS, and an anneal on PET-MAD-S 1.6, 6 runs (100 atoms): 959 to 1,001 s each on 4 vCPUs (AMD EPYC).", "r²SCAN+rVV10 relaxation in VASP, 6 runs (100 atoms): 412 to 3,378 s each on 16 vCPUs (AMD EPYC, Intel Xeon).", "r²SCAN response to a field in VASP, 4 runs (100 atoms): 1,427 to 3,302 s each on 16 vCPUs (AMD EPYC).", "r²SCAN+rVV10 force constants in VASP, 4 runs (100 atoms): 411 to 780 s each on 16 vCPUs (AMD EPYC, Intel Xeon).", "r²SCAN+rVV10 elastic constants in VASP, 5 runs (100 atoms): 642 to 1,162 s each on 16 vCPUs (AMD EPYC, Intel Xeon).", "HSE06 levels in VASP, 4 runs (100 atoms): 145 to 196 s each on 16 vCPUs (AMD EPYC, Intel Xeon).", "r²SCAN optical spectrum in VASP, 4 runs (100 atoms): 452 to 703 s each on 16 vCPUs (AMD EPYC, Intel Xeon).", "r²SCAN+rVV10 elastic constants in VASP, with no result: 233 s on 16 vCPUs (AMD EPYC)."]}